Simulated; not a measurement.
{"material": "amorphous SiO₂/largely crystalline HfO₂ with an oxide layer of 75% P and 25% Sr", "family": "dipole layers between amorphous silica and largely crystalline hafnia", "design": {"dopant": "Sr", "codopant": "P", "share": 75}, "added_cations_1e14_per_cm2": {"P": 5.44, "Sr": 1.81}, "method": "Learned potentials made this structure. NEP89 quenched the two films, and PET-MAD relaxed them, and then, with every mass set to 25 u, melted the middle of the stack at 5000 K, held it at 3200 K for 4.5 ps, cooled it to 1400 K in 9 ps and then to 100 K, and relaxed it. r²SCAN at 500 eV (PAW, Γ point, dipole correction) then relaxed it for up to 12 steps, towards 0.12 eV/Å. Atoms tagged 0 stayed where the potentials put them, and those tagged 2 moved as one body. The undoped stacks' and crystalline oxides' values were calculated beforehand in the DFT code, with the same PAW files. A threshold shift is the vacuum step of a blank, which is the same stack with a layer of HfO₂, less this stack's. In trials with P alone, no chain of bonds joined the silica to the hafnia in 3 of 16 cells. The shift of such a cell is that of two separate faces with the oxide between them, and not of a bonded gate stack.", "check_against_measurements": "This method missed its check: for six elements, differences between mean shifts were 0.32 V off, where 0.25 was allowed and predicting no change gives 0.44. That supports a large change's direction, and not its size. The other quantities are unchecked. No measured shift was compared for P. Measured with Sr alone, in other stacks: the most negative of five caps of unknown dose (Kirsch et al., Applied Physics Letters, 2008), whose shifts were 0.25 to 0.6 V in size (Sivasubramani et al., VLSI Symposium 2007).", "limits": "There is no silicon channel, gate metal or fixed charge, and the layer was put at the interface by hand. The potentials have no explicit long-range electrostatics. PET-MAD's energies favour large dipoles more than r²SCAN's do, so it probably exaggerates differences between layers. The slab's free faces can set its gap. The melt's height is fixed by an assumed volume for each oxide, which the added thickness mostly repeats.", "note": "This is one small glass. Its step scatters from glass to glass by 0.6 to 1.2 V, depending on the layer, so only the mean of many is a prediction. A state's shares are as the DFT code divides it among the atoms, and another division would give other shares.", "zero_of_the_shifts": "The blank only adds HfO₂ to HfO₂, which should shift nothing, yet its vacuum step lies 0.26 ± 0.05 V from that of the stack with no layer, for an unknown cause. So the zero of these shifts is unsure by about that much, and those from the blank were mostly more negative than the measured ones.", "threshold_shift_of_all_cells_V": {"mean": -0.526, "standard_error": 0.096, "cells": 126, "mean_from_the_stack_with_no_layer": -0.262}, "r2SCAN": {"vacuum_step_hafnia_less_silica_eV": -0.884, "slab_gap_eV": 4.347, "highest_filled_state_shares": {"Si": 0.0, "O": 0.95, "Hf": 0.05, "Sr": 0.0, "P": 0.0}, "lowest_empty_state_shares": {"Si": 0.0, "O": 0.4, "Hf": 0.6, "Sr": 0.0, "P": 0.0}, "threshold_shift_V": -1.208, "largest_force_left_eV_per_angstrom": 0.7, "dopants": {"P": {"effective_coordination_number": 3.88, "oxygen_bond_angstrom": 1.533, "share_of_its_oxygens_on_Si": 0.22, "share_of_its_oxygens_on_Hf": 0.61}, "Sr": {"effective_coordination_number": 4.54, "oxygen_bond_angstrom": 2.449, "share_of_its_oxygens_on_Si": 0.2, "share_of_its_oxygens_on_Hf": 0.5}}, "Si_O_Si_bridges": 44, "oxygens_on_one_Si": 8, "O_O_bonds": 0}, "structure_from_the_learned_potentials": {"cell_angstrom": [10.5, 10.5, 30.0], "elements": "Si O Si Si Si O O O O Si O O Si O O O O O Si O O Si O O Si Si O Si O Si O O O O Si O O Si O Si O O O Si Si O Si Si Si O Si O O O Si O O O O O O O O Si O O O O O Si O O O Hf Hf Hf Hf Hf Hf O Hf O Hf O O O O O Hf Hf O O O O Hf O O O Hf O O O O O Hf O O O O Hf Hf Hf Hf O O O O O O O O Hf O Hf O O O Hf O O O O Hf O O O O Hf O Hf O O Hf O O O O Sr O O P O P Sr O P O O O O O O O P O P P O O", "tags": "1111011000111011111000110010011000100100011110010011110001100100001101111212212111112121222112222111121212112122121122111121122111221122222212221111111111111111111111111", "positions_angstrom": [[0.222, 7.186, 11.344], [0.343, 5.848, 12.286], [8.367, 9.067, 11.921], [2.602, 7.879, 9.513], [8.864, 7.868, 6.496], [10.194, 2.237, 12.176], [1.757, 7.615, 10.918], [5.533, 2.681, 6.834], [7.373, 4.471, 6.194], [2.384, 2.802, 9.05], [4.247, 8.534, 12.502], [9.251, 3.983, 10.42], [5.431, 4.677, 12.019], [10.433, 10.126, 8.725], [5.199, 10.383, 10.806], [9.143, 1.436, 9.938], [9.954, 6.959, 9.947], [3.247, 9.368, 9.532], [8.444, 7.376, 9.504], [9.747, 3.645, 5.545], [7.304, 3.575, 8.638], [9.928, 2.061, 5.925], [3.992, 6.434, 17.111], [7.034, 4.648, 12.42], [4.35, 5.27, 8.954], [6.373, 3.944, 7.344], [2.044, 7.836, 16.385], [0.784, 9.171, 7.713], [3.167, 4.187, 8.835], [1.176, 5.706, 13.643], [10.153, 6.954, 17.158], [6.188, 0.344, 5.815], [8.029, 0.079, 7.66], [1.421, 7.861, 8.398], [10.082, 2.613, 10.598], [2.064, 2.247, 7.586], [4.922, 0.519, 8.168], [7.682, 3.88, 13.699], [10.311, 8.581, 6.576], [8.949, 4.845, 6.327], [3.718, 6.763, 9.033], [2.527, 6.515, 13.392], [9.714, 8.156, 12.233], [8.448, 4.595, 9.18], [4.157, 0.237, 9.584], [1.906, 10.106, 7.029], [2.13, 1.106, 6.453], [9.151, 1.425, 13.119], [5.07, 1.144, 6.668], [5.334, 5.141, 7.685], [5.396, 9.693, 12.282], [6.853, 8.932, 12.543], [3.289, 1.612, 9.805], [7.679, 5.953, 9.67], [7.746, 10.481, 6.055], [3.649, 1.097, 5.869], [9.071, 6.394, 5.822], [5.08, 4.907, 10.418], [4.863, 3.337, 12.703], [9.815, 1.931, 7.554], [0.899, 1.515, 5.454], [5.262, 0.364, 13.374], [9.45, 4.824, 7.884], [9.256, 0.728, 8.493], [8.181, 7.773, 7.982], [7.981, 8.925, 5.615], [4.172, 7.644, 14.91], [8.84, 0.027, 12.407], [8.751, 1.072, 5.338], [3.997, 7.171, 13.342], [8.043, 8.692, 10.361], [1.037, 2.879, 9.948], [2.034, 1.448, 20.865], [7.014, 9.283, 24.233], [3.416, 4.436, 17.413], [8.764, 6.699, 23.134], [5.262, 1.448, 23.132], [3.68, 3.001, 20.6], [5.262, 6.697, 23.135], [0.117, 0.146, 19.054], [6.807, 5.251, 20.58], [7.104, 9.493, 18.117], [8.343, 0.659, 19.012], [0.574, 5.214, 19.372], [1.761, 0.078, 24.603], [8.7, 4.444, 20.106], [0.017, 5.291, 22.655], [1.96, 9.158, 20.878], [0.013, 9.286, 24.234], [1.762, 6.698, 23.139], [0.009, 0.04, 22.65], [1.8, 4.015, 20.981], [3.108, 5.314, 19.314], [3.511, 0.035, 22.648], [0.013, 4.034, 24.236], [7.014, 2.56, 22.844], [1.76, 2.884, 24.659], [0.19, 2.713, 18.694], [9.378, 6.381, 19.302], [3.679, 4.094, 15.269], [9.026, 1.694, 20.794], [8.764, 8.135, 24.661], [8.945, 1.077, 16.953], [5.262, 0.076, 24.604], [6.855, 8.355, 20.009], [0.014, 7.816, 22.844], [6.59, 1.437, 18.743], [9.401, 9.475, 15.57], [8.761, 0.077, 24.608], [3.511, 10.273, 20.585], [8.764, 1.448, 23.134], [3.513, 9.284, 24.232], [0.08, 9.525, 20.683], [1.762, 8.137, 24.662], [5.367, 3.997, 20.47], [5.125, 1.204, 16.158], [7.015, 0.034, 22.648], [3.512, 7.81, 22.846], [3.104, 2.846, 18.636], [10.389, 7.927, 19.625], [3.301, 0.302, 18.585], [4.999, 2.034, 14.321], [0.012, 2.568, 22.841], [1.568, 1.309, 18.204], [1.838, 6.597, 21.05], [7.014, 7.81, 22.845], [8.76, 5.326, 24.606], [5.321, 0.181, 17.872], [8.441, 6.829, 21.035], [9.848, 1.285, 14.622], [5.263, 2.884, 24.658], [3.509, 5.283, 22.652], [10.245, 3.258, 20.517], [5.684, 6.85, 20.914], [7.01, 5.284, 22.65], [3.512, 2.561, 22.845], [5.261, 5.325, 24.608], [3.511, 4.032, 24.236], [8.764, 2.885, 24.661], [1.76, 1.45, 23.13], [5.153, 9.386, 19.821], [5.263, 8.135, 24.659], [7.013, 4.032, 24.234], [1.762, 5.327, 24.615], [1.408, 4.128, 14.129], [4.954, 6.039, 12.792], [4.344, 8.918, 16.963], [9.893, 3.56, 16.338], [7.845, 4.341, 17.136], [6.533, 3.622, 15.003], [1.875, 5.384, 20.195], [5.389, 4.161, 17.222], [0.927, 6.689, 16.385], [7.802, 7.847, 16.405], [1.567, 5.39, 16.818], [2.446, 3.247, 14.939], [9.003, 4.43, 14.316], [0.463, 6.511, 14.898], [4.79, 1.411, 21.003], [6.476, 5.99, 15.781], [2.897, 2.022, 14.178], [7.43, 6.784, 18.753], [7.768, 2.258, 13.307], [3.71, 7.704, 16.389], [8.388, 9.634, 20.375], [6.584, 4.608, 16.352], [9.863, 0.341, 15.94], [0.809, 0.477, 16.454], [1.868, 2.906, 16.332]]}, "structure_after_r2SCAN": {"cell_angstrom": [10.5, 10.5, 30.0], "elements": "Si O Si Si Si O O O O Si O O Si O O O O O Si O O Si O O Si Si O Si O Si O O O O Si O O Si O Si O O O Si Si O Si Si Si O Si O O O Si O O O O O O O O Si O O O O O Si O O O Hf Hf Hf Hf Hf Hf O Hf O Hf O O O O O Hf Hf O O O O Hf O O O Hf O O O O O Hf O O O O Hf Hf Hf Hf O O O O O O O O Hf O Hf O O O Hf O O O O Hf O O O O Hf O Hf O O Hf O O O O Sr O O P O P Sr O P O O O O O O O P O P P O O", "tags": "1111011000111011111000110010011000100100011110010011110001100100001101111212212111112121222112222111121212112122121122111121122111221122222212221111111111111111111111111", "positions_angstrom": [[0.239, 7.202, 11.269], [0.46, 5.795, 12.052], [8.403, 9.067, 11.906], [2.62, 7.904, 9.496], [8.864, 7.868, 6.496], [10.255, 2.23, 12.1], [1.746, 7.721, 10.887], [5.533, 2.681, 6.834], [7.373, 4.471, 6.194], [2.384, 2.802, 9.05], [4.303, 8.585, 12.277], [9.27, 3.996, 10.394], [5.581, 4.822, 11.922], [10.433, 10.126, 8.725], [5.288, 10.45, 10.732], [9.116, 1.449, 9.92], [9.959, 7.01, 9.878], [3.278, 9.385, 9.518], [8.432, 7.386, 9.5], [9.747, 3.645, 5.545], [7.304, 3.575, 8.638], [9.928, 2.061, 5.925], [4.171, 6.932, 16.934], [7.187, 4.597, 12.135], [4.35, 5.27, 8.954], [6.373, 3.944, 7.344], [2.058, 8.09, 16.209], [0.784, 9.171, 7.713], [3.167, 4.187, 8.835], [1.453, 5.642, 13.295], [10.184, 6.923, 16.521], [6.188, 0.344, 5.815], [8.029, 0.079, 7.66], [1.421, 7.861, 8.398], [10.085, 2.622, 10.549], [2.064, 2.247, 7.586], [4.922, 0.519, 8.168], [7.856, 3.952, 13.456], [10.311, 8.581, 6.576], [8.949, 4.845, 6.327], [3.718, 6.763, 9.033], [2.88, 6.195, 12.819], [9.72, 8.117, 12.195], [8.446, 4.601, 9.174], [4.17, 0.256, 9.576], [1.906, 10.106, 7.029], [2.13, 1.106, 6.453], [9.211, 1.437, 13.041], [5.07, 1.144, 6.668], [5.334, 5.141, 7.685], [5.455, 9.748, 12.198], [6.897, 8.978, 12.573], [3.289, 1.619, 9.81], [7.685, 5.96, 9.664], [7.746, 10.481, 6.055], [3.649, 1.097, 5.869], [9.071, 6.394, 5.822], [5.118, 4.978, 10.367], [4.897, 3.564, 12.638], [9.815, 1.931, 7.554], [0.899, 1.515, 5.454], [5.312, 0.409, 13.29], [9.45, 4.824, 7.884], [9.256, 0.728, 8.493], [8.181, 7.773, 7.982], [7.981, 8.925, 5.615], [3.946, 7.7, 14.615], [8.898, 0.025, 12.355], [8.751, 1.072, 5.338], [4.134, 7.18, 13.069], [8.024, 8.698, 10.359], [1.031, 2.896, 9.905], [1.962, 2.016, 20.306], [6.859, 9.886, 23.728], [3.701, 4.916, 17.223], [8.609, 7.301, 22.629], [5.107, 2.05, 22.626], [3.507, 3.566, 20.176], [5.107, 7.299, 22.63], [-0.034, 0.64, 19.034], [6.617, 5.787, 20.029], [6.96, 9.905, 17.838], [8.38, 1.23, 18.824], [0.394, 5.718, 18.898], [1.606, 0.68, 24.097], [8.525, 5.061, 19.645], [-0.138, 5.893, 22.15], [1.774, 9.694, 20.404], [-0.142, 9.888, 23.729], [1.607, 7.3, 22.633], [-0.145, 0.642, 22.145], [1.607, 4.603, 20.586], [2.949, 5.883, 18.972], [3.356, 0.637, 22.142], [-0.142, 4.636, 23.731], [6.859, 3.163, 22.339], [1.606, 3.486, 24.154], [-0.012, 3.148, 18.381], [9.154, 6.811, 18.512], [3.683, 4.005, 15.309], [8.774, 2.419, 20.46], [8.609, 8.737, 24.156], [8.921, 1.394, 16.737], [5.107, 0.678, 24.099], [6.795, 8.869, 19.689], [-0.141, 8.418, 22.338], [6.594, 1.944, 18.456], [9.208, 9.677, 15.47], [8.606, 0.679, 24.103], [3.362, 10.762, 20.159], [8.609, 2.05, 22.628], [3.358, 9.886, 23.727], [-0.153, 9.512, 20.235], [1.608, 8.74, 24.157], [5.173, 4.586, 19.713], [5.327, 1.52, 15.921], [6.86, 0.636, 22.143], [3.357, 8.412, 22.341], [3.001, 3.362, 18.227], [10.105, 8.466, 18.573], [3.237, 0.768, 18.177], [5.09, 2.165, 14.119], [-0.142, 3.17, 22.336], [1.421, 1.702, 18.041], [1.511, 7.197, 20.532], [6.859, 8.413, 22.34], [8.605, 5.928, 24.1], [5.34, 0.661, 17.699], [8.506, 7.532, 20.475], [9.953, 1.349, 14.496], [5.108, 3.486, 24.153], [3.354, 5.885, 22.147], [10.066, 3.902, 20.13], [5.534, 7.375, 20.495], [6.856, 5.887, 22.145], [3.357, 3.163, 22.339], [5.106, 5.927, 24.103], [3.357, 4.634, 23.73], [8.61, 3.487, 24.156], [1.605, 2.052, 22.625], [5.083, 9.921, 19.586], [5.108, 8.737, 24.153], [6.858, 4.634, 23.728], [1.608, 5.929, 24.11], [1.563, 4.128, 13.925], [5.404, 6.269, 12.699], [4.344, 9.36, 16.417], [9.929, 3.851, 16.042], [8.07, 5.071, 16.788], [6.777, 3.909, 14.81], [1.662, 5.939, 19.751], [5.648, 4.622, 16.925], [1.081, 6.834, 15.974], [7.123, 8.56, 15.872], [1.82, 5.59, 16.444], [2.46, 3.192, 14.838], [9.214, 4.519, 13.932], [0.945, 6.72, 14.43], [4.65, 2.0, 20.519], [6.515, 6.354, 15.265], [3.015, 2.028, 14.045], [7.123, 7.212, 18.378], [7.826, 2.289, 13.214], [3.689, 8.069, 16.097], [8.286, 10.193, 20.111], [6.775, 5.068, 15.982], [9.82, 0.483, 15.852], [0.697, 0.443, 16.484], [1.625, 2.759, 16.008]]}, "run_times": ["melt and quench of 2 cells with the learned potential PET-MAD, 64 runs (169 atoms): 3,320 to 8,867 s each on 4 vCPUs (AMD EPYC).", "r²SCAN relaxation, 127 runs (169 atoms): 142 to 1,340 s each on 16 vCPUs (AMD EPYC, Intel Xeon).", "HSE06 single point, 4 runs (169 atoms): 420 to 1,516 s each on 16 vCPUs (AMD EPYC, Intel Xeon)."]}